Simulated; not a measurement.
{"fragment": "SiH3Cl", "formula": "SiH3Cl", "covered_by": "iPr-dad*, 1 in the cell, or 0.7 a nm²", "abbreviations": {"iPr-dad": "1,4-diisopropyl-1,4-diazabutadiene, C8H16N2"}, "face": "CoSi₂(111)", "about": "Part of a network of reactions for the thermal atomic layer deposition of CoSi2 on itself. The slab was cut from the crystal at rev-vdW-DF2's lattice (a = 5.349 Å), and is 10.7 Å thick, with its lowest 50% of atoms held and Si outermost. In rev-vdW-DF2 it had the lowest surface energy of 18 endings of 9 low-index faces that aren't polar, each in its smallest cell, at chemical potentials midway between those of the film's equilibria with its two neighbouring solids. In rev-vdW-DF2's tests of this slab with Cl, CO and an adatom, a finer k-mesh than the energies' moved an energy of adsorption by up to 0.02 eV (1.6%), a wider cell (where the site was the same) by 0.01 eV (1.2%), and more held layers by 0.09 eV (7.5%), where the percentages are of those energies' mean size.", "method": "Plane-wave PAW DFT in our DFT code. rev-vdW-DF2 made the structures and vibrations, from starts that learned potentials proposed, and r²SCAN+rVV10, optB88-vdW and RPBE are single points on those structures. optB88-vdW is close kin to rev-vdW-DF2, so their agreement shows little. RPBE has no dispersion, so it binds large fragments too weakly, to the slab and to each other. A star marks what is adsorbed. Energies are electronic, with no zero-point energy unless they say so. PET-MAD ran with D3 dispersion. The slab is Co48Si96, with its lowest 72 atoms held, in a cell of 1.49 nm² by 30 Å, with a dipole correction. Its k-mesh is 2×2 shifted for structures and 3×3 shifted for energies, which are extrapolated from a Gaussian smearing of 0.2 eV. Each energy had a search for lower electronic states. rev-vdW-DF2's also tested for a magnet, and the other methods have spin only where it found one. In a bond or a structure the slab's atoms are marked (s) and the layer's (l), and z is from the slab's highest atom under the layer alone. Atoms count as bonded within 1.22 times the sum of their covalent radii plus 0.1 Å, and hollows of different stacking aren't told apart. Wavenumbers are with the slab held still, so by the reduced mass the stretch of a bond to one of its atoms is too low, by up to about half where that atom is much the lighter. The layer is held still too, so the stretch of a heavy atom's bond to one of its light atoms can be several times too low. The layer's copies are spectators, and whatever the equation names is added to them. Every structure has that same count, which stay whole on the slab but are arranged anew, and its energy is taken against the layer alone, as its own search arranged it, which needn't be the lowest way. What is added can squeeze the spectators into the rest of a small cell, which can cost more than on a wide face at this coverage. Only a metal atom that is added, bare or in a complex, may bond to spectators, and not if one of its ligands is their like. Any other bond to one counts as another species, and so as another step. Whether such a layer would form, or last at a process's temperature, isn't tested here.", "the_layer_alone_in_rev-vdW-DF2": {"copies_by_their_bonds": {"N to 1 Co and 1 Si (×2)": 1}}, "known_errors": ["Against 9 binding energies of H, O and small molecules on Ru, Rh and Ir, derived from measurements, the mean absolute error was 0.33 eV (29% of the mean size) in rev-vdW-DF2, 0.49 (43%) in r²SCAN+rVV10, 0.33 (29%) in optB88-vdW and 0.29 (25%) in RPBE. In rev-vdW-DF2, all of them were too strong. RPBE's error is mostly that of NH₃ and two alkanes, which it binds too weakly or not at all. In rev-vdW-DF2, 7 differences between them of over 0.2 eV (0.61 on average) were 25% off, and 100% had the right sign. So rev-vdW-DF2 missed our pass mark (0.2 eV and 25%, with differences under 50% off and 85% right in sign). Trends between faces are barely tested. No measured case had a halogen, a precursor or a large ligand, or was on Mo or a compound.", "That check is of clean faces. Among spectators only two values were checked, water's binding among O on Ru and CO's barrier to burning among O on Rh (with 0.44 of a layer, against the measured 0.5), and the mean absolute error was 0.18 eV (20% of the mean size) in rev-vdW-DF2, 0.33 (37%) in r²SCAN+rVV10, 0.18 (21%) in optB88-vdW and 0.27 (30%) in RPBE. These are too few for a pass.", "A lower arrangement may exist. A fragment that is no step's reactant has seldom had such a start.", "Of 161 random states and tops on covered faces, a search twice as long from another seed found one lower by over 0.1 eV for 29 (18%), by 1.12 eV at most, and only a higher one for 25. It found one for 1 of the 2 that had none.", "In 14 random cases with no spin in the narrower cells, VASP's r²SCAN+rVV10 gave the saddles' heights over their two ends within 0.008 eV of this program's on average (1.0% of their mean size), and 0.04 eV at worst."], "search": "The learned potential PET-MAD relaxed 56 starts, and then 32 changes to the lowest. The starts brought the free molecule down onto the layer or into a hole in it, or took its poses from the clean face, so a lower form may lie behind a barrier. Another learned potential relaxed the lowest again. DFT relaxed 4 of the proposed structures.", "reaction": "SiH3Cl(g) → SiH3Cl*", "its_energy_eV": {"covered": {"rev-vdW-DF2": -0.39, "r²SCAN+rVV10": -0.39, "optB88-vdW": -0.49, "RPBE": 0.15, "range": "0.64 eV, 180% of their mean size (0.10 eV without RPBE)", "signs": "differ, but only by RPBE's"}, "clean": {"rev-vdW-DF2": -0.29, "r²SCAN+rVV10": -0.29, "optB88-vdW": -0.36, "RPBE": 0.14}}, "rise_from_the_clean_face_eV": {"rev-vdW-DF2": -0.1, "r²SCAN+rVV10": -0.1, "optB88-vdW": -0.13, "RPBE": 0.01, "range": "0.14 eV, of values near zero (0.03 eV without RPBE)", "signs": "too near zero to tell"}, "in_rev-vdW-DF2": {"bonded": "it lies clear of the slab", "bonded_on_the_clean_face": "no bond to the slab", "bonds_to_the_slab_Å": "none, and the nearest contact is 3.35 Å", "own_bonds_Å": {"Si1–H2": 1.49, "Si1–H3": 1.49, "Si1–H4": 1.49, "Si1–Cl5": 2.08}, "bader_charge_e": -0.05, "bader_charges_e": {"Si1": 2.68, "H2": -0.65, "H3": -0.65, "H4": -0.65, "Cl5": -0.77}, "work_function_eV": {"the_layer_alone": 4.18, "with_it": 4.21}, "wavenumbers_cm-1": "25 32 45 48 76 181 505 625 629 895 899 921 2162 2179 2190", "to_the_nearest_spectators_Å": ["Si1–H(l) 3.41"], "structure_Å": "Si1 0.00 0.00 3.43; H2 1.36 0.29 2.92; H3 -0.66 -1.09 2.67; H4 0.05 -0.33 4.88; Cl5 -1.16 1.72 3.25; H(l) -3.34 -0.56 3.85"}, "notes": ["Some of the clean face's values are from a cell of another width."], "run_times": ["a search for a fragment's layers with the learned potential PET-MAD (274 atoms): 5,647 s on 16 vCPUs (AMD EPYC).", "anneals by molecular dynamics, and relaxations with a learned potential, and not DFT (170 atoms): 119 s on one shared H100.", "relaxations with a learned potential, and not DFT, 2 runs (170 to 175 atoms): 2 s each on one shared H100.", "rev-vdW-DF2 relaxation of a slab in our DFT code, 9 runs (170 to 175 atoms): 358 to 1,202 s each on 16 vCPUs (AMD EPYC, Intel Xeon).", "rev-vdW-DF2 single point on a slab in our DFT code, with a search for lower electronic states, 4 runs (170 to 175 atoms): 105 to 1,217 s each on 16 vCPUs (AMD EPYC, Intel Xeon).", "a search for a fragment's poses with the learned potential PET-MAD (149 atoms): 309 s on 16 vCPUs (Intel Xeon).", "a search for a fragment's poses among spectators with the learned potential PET-MAD (175 atoms): 632 s on 16 vCPUs (AMD EPYC).", "r²SCAN+rVV10 single point on a slab in our DFT code, with a search for lower electronic states, 2 runs (170 to 175 atoms): 313 to 474 s each on 16 vCPUs (AMD EPYC, Intel Xeon).", "optB88-vdW single point on a slab in our DFT code, with a search for lower electronic states, 2 runs (170 to 175 atoms): 131 to 367 s each on 16 vCPUs (AMD EPYC, Intel Xeon).", "RPBE single point on a slab in our DFT code, with a search for lower electronic states, 2 runs (170 to 175 atoms): 94 to 98 s each on 16 vCPUs (AMD EPYC).", "rev-vdW-DF2 force constants of an adsorbate by finite differences in our DFT code (175 atoms): 784 s on 16 vCPUs (AMD EPYC)."]}